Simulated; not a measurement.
{"formula": "CaPbTeO6", "space_group": "P312", "property": "spin–orbit splittings at the band edges", "method": {"name": "r²SCAN with spin–orbit coupling", "program": "dft", "known_error": "In our tests on 11 semiconductors with no atom heavier than tellurium, r²SCAN's split-off energies were typically 5% under the measured ones (in Carrier and Wei, arXiv:cond-mat/0403409), while its gaps are usually too narrow, and its spin splittings have had only one test against measurement (Sakano et al., arXiv:1205.3005)."}, "notes": ["The bands, and so the gap, were made self-consistent with spin–orbit coupling, with no atom moved.", "Coordinates of k are in the reciprocal axes of the conventional cell.", "The remaining notes are on the crystal's structure and ground state.", "The gap in r²SCAN is typically 20 to 30% too narrow, by our tests."], "structure": {"cell": {"a": 5.417, "c": 4.971}, "sites": [["Ca", "1a", 0, 0, 0], ["Pb", "1d", "1/3", "2/3", 0.5], ["Te", "1f", "2/3", "1/3", 0.5], ["O", "6l", 0.3786, 0.0322, 0.7214]], "relaxed_in": "r²SCAN", "starting_structure": "a calculated one, made by putting other elements into a structure from the Materials Project or the Crystallography Open Database and relaxing it with the learned potential PET-OMat"}, "values": {"r²SCAN_gap_without_the_coupling_eV": 2.31, "r²SCAN_gap_with_the_coupling_eV": 2.32, "valence_top_at": "near k = (0.67, −0.33, 0.21)", "conduction_bottom_at": "Γ", "valence_spin_splitting_meV": 15, "conduction_spin_splitting_meV": 0, "conduction_spin_splitting_coefficient_α_eV_Å": "under 0.05"}, "ground_state": {"method": "r²SCAN", "program": "dft", "energy_above_hull_meV_per_atom": 7, "magnetic_order": "none"}, "notes_on_the_results": {"notes": ["Without the coupling, neither edge is a threefold level that lies clear of the other bands, so no split-off energy is given.", "Spins at the valence edge: the band's two branches lie 15 meV apart, with their spins along [0 0 1]. The edge is a valley away from the k-points at which time reversal makes them meet, so it has no linear coefficient. Of such points the band comes nearest to the edge at A, 119 meV lower, near which its branches part by 2αk, with α of 0.17 eV Å along [0 0 1] and next to nothing across it.", "Spins at the conduction edge: the band's two branches lie within 1 meV of each other. Near Γ they have no splitting that is linear in k, or one with a coefficient under 0.05 eV Å. The fit gives about 0.007, which is too small to be resolved here.", "The remaining notes are on the crystal's structure and ground state.", "The crystal lies 7 meV per atom above another structure of this formula, one from Alexandria in space group P-31c."]}, "run_times": {"this_property": ["r²SCAN+SOC single point with band energies (9 atoms, 81 k-points, with a search for the band edges over many further k-points): 20 s on 16 vCPUs (Intel Xeon)."]}}